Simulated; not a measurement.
{"reaction": "[Mo(H₂O)₆]³⁺ + H₃SiO₄⁻ ⇌ [Mo(H₃SiO₄)(H₂O)₅]²⁺ + H₂O", "what": "Binding of H₃SiO₄⁻, to give Mo(III) with 1 × silicate, at a net charge of +2", "ligand": {"name": "silicate", "as_a_neutral_molecule": "H₄SiO₄", "SMILES_without_its_movable_protons,_and_with_its_donors_numbered": "[O-:1][Si]([O-:2])([O-:3])[O-:4]"}, "about": "An equilibrium in water at 25 °C and infinite dilution, of the sort that decides what wet etches, cleans and polishes dissolve and keep in solution. A complex here has one central atom, and is given in its lowest form found, with whatever number of bound waters that has. Ions and ligands are crossed to fill series, so many of these species would really precipitate, polymerise or react further, or form too slowly to be seen, and none of that is considered.", "series": ["Binding of H₃SiO₄⁻, to give M(III) with 1 × silicate, at a net charge of +2", "Binding of L, with a charge of −1, to give Mo(III) with 1 × L, at a net charge of +2", "Binding of H₃SiO₄⁻, to give Mo(III) with n × silicate, at a net charge of +3 − n"], "method": {"solvent": "There are two models of the water, both inside a continuum. The fuller one gives each solute 12 explicit outer waters, beyond any that are bound to its centre. The other has no outer waters. The continuum has no hydrogen bonds, and hydrates small or highly charged ions too weakly, so without outer waters a reaction that neutralises charge is often too favourable by many powers of ten.", "structures": "The learned potential OrbMol-v2, with a cheap continuum and corrections from DFT, searched the number of bound waters, the donors, the protons' places, the shape and the conformation. The lowest forms were then relaxed in B3LYP-D4 by PySCF, in C-PCM water with SMD's radii, with def2-SVP on H to F, def2-TZVP on heavier atoms (less the main groups' f functions), and diffuse functions on N, chalcogens and halogens. They were ranked by their free energy in ωB97M-V, the main method, less 8 kJ/mol for each bound water, which is our estimate of its gain from outer waters. The lowest was given outer waters, as were any close second and any likely form with one or two more bound waters, which may last only among outer ones. The lowest of those was then taken, by that method and the potential's vibrations, or by DFT's own where those were in doubt. It's used in every method. The model with no outer waters uses the form from which that cluster was begun, which needn't be its own lowest. Except under its clusters, a species is described below as it is with no outer waters.", "outer_waters": "The learned potential searched about 250 arrangements of the outer waters on that form, and B3LYP-D4 relaxed the whole of the likeliest cluster in which the solute keeps its protons and ligands. Its vibrations are from one-sided differences of DFT's forces, less the potential's estimate of their anharmonic error. A solute X has the chemical potential of X(H₂O)₁₂, less that of (H₂O)₁₂ at a twelfth of the liquid's concentration. One minimum so stands for the liquid's many arrangements. Bound waters may come off as it relaxes, which leaves more than 12 outer ones, and those further ones are subtracted at water's own chemical potential. The solute's conformation isn't searched again among the waters, so it may keep an inner hydrogen bond that they would really open. A free ligand, or an ion with only water's ligands, usually has the mean of two or three independent searches. Any CCSD(T) value with outer waters is ωB97M-V's, plus what CCSD(T) changes in the reaction without them, in which each proton is for this counted as H₃O⁺ less H₂O. There is none if a species has another form among the waters.", "free_energies": "All methods share the terms for nuclear motion: a rigid rotor with B3LYP-D4's unscaled harmonic vibrations, from differences of its forces, with Grimme's free-rotor entropy for modes under about 100 cm⁻¹. Small imaginary wavenumbers, which waters' nearly free turns often give, count as real. The terms include the spin's multiplicity and the symmetry number, which for a complex and its clusters is that of its donors on the nearest ideal polyhedron, halved if it's chiral and its ligand isn't. A linear complex has the whole molecule's, if that is larger. Other forms, conformers and orbital degeneracy aren't counted. Solutes are at 1 mol/L, and water is the pure liquid.", "stand_ins": "So it searched again, with a closed-shell element standing in for the centre, for the outer waters of [Mo(H₂O)₆]³⁺, and for the outer waters of [Mo(H₃SiO₄)(H₂O)₅]²⁺. DFT relaxed both results with the real element, and the second was taken if it was clearly lower or a new form.", "energies": "Final energies are single points by PySCF, in the def2-TZVPD basis with density fitting, in SMD's continuum of water at 25 °C, with SMD18's radii for Br and I and at least 2 Å for each metal. Elements past Kr have def2's scalar-relativistic core potentials, and there is no other relativity, no spin–orbit coupling and no counterpoise correction. The second continuum is C-PCM, with 1.2 times the van der Waals radii (1.32 Å for H, and at least 2.4 Å for metals) and no surface tensions. The values in a vacuum are on the same structures. There most ions with two or more negative charges don't bind their last electrons, which only the basis holds in. Open shells are unrestricted. Several fillings of the centre's open shell were tried where its levels lie close.", "water": "With outer waters, a water molecule's chemical potential is the step from (H₂O)₁₂ to (H₂O)₁₃, by the means of about 16 searches of each. Without them, it's that of one molecule in the continuum, at 55.34 mol/L.", "properties": "Charges, spins and Wiberg's bond orders are of ωB97M-V's orbitals in SMD, in intrinsic atomic orbitals that are built on the free atoms' Hartree–Fock orbitals. The frontier levels are that calculation's too, where the lowest empty one is often a diffuse state, and the dipole is about the centre of mass.", "tests": "Of 464 species that were searched again with twice the starts, 13 came out over 14 kJ/mol lower with outer waters, which is 2.5 powers of ten in a constant, and 13 as much higher. The largest fall was 25 kJ/mol. Of 925 searches of outer waters on ions that had several, 1 ended over 25 kJ/mol above their middle one, or the lower of two. Such a stray is left out, but wouldn't be noticed in a complex with a ligand, which nearly always has only one. In 189 reactions with no outer waters, ωB97M-V/def2-QZVPPD was 2.9 kJ/mol from the main method on average (4.2% of their free energies' mean size). In 189 reactions with no outer waters, ωB97M-V by Psi4 was 0.9 kJ/mol from the main method on average (1.3% of their free energies' mean size).", "runs": "The runs below include those on rival forms, whose warnings needn't apply to the forms that are used."}, "results": [{"model": "with 12 outer waters", "equation": "[Mo(H₂O)₆]³⁺ + H₃SiO₄⁻ ⇌ [Mo(H₃SiO₄)(H₂O)₅]²⁺ + H₂O", "known_error": "Against 553 binding constants that were measured, or follow from measured constants, ωB97M-V's values with 12 outer waters were 2.5 powers of ten off on average (50% of their mean size), with a mean error of +1.8. The other methods' average misses were: PBE0-D3(BJ) 3.3, r²SCAN-D4 2.9, CCSD(T) 2.5 (on 131). Between like-charged cases that differ only in the ion or the ligand, the 2741 changes were off by 67% of their measured mean size, and 92% of the 1754 of a power of ten or more had the right sign. Within one oxidation state, the 2708 changes were off by 67% of their measured mean size, and 92% of the 1736 of a power of ten or more had the right sign. The check of ωB97M-V, whose marks were 2 powers of ten, 50% and 85%, was missed. For the 270 with a ligand that we class, like this one, as binding by one donor, the mean error was +0.3, with a standard deviation of 1.9. For the 51 with this case's charges, the mean error was +0.3, with a standard deviation of 2.1. For the 5 with this ligand, the mean error was −0.6, with a standard deviation of 1.7. Too few have this ion to give an error for those.", "scatter": "Independent searches of one solute's outer waters scatter by about 6 kJ/mol, which here is a standard deviation of about 1.3 in the value.", "log₁₀ K of binding": {"ωB97M-V": 6.3, "PBE0-D3(BJ)": 6.0, "r²SCAN-D4": 4.7}, "agreement": "The 3 methods agree in sign, and span 1.6, or 25% of ωB97M-V's value. They share the structures and the model of the water, whose errors aren't in that spread."}, {"model": "with no outer waters", "equation": "[Mo(H₂O)₆]³⁺ + H₃SiO₄⁻ ⇌ [Mo(H₃SiO₄)(H₂O)₅]²⁺ + H₂O", "known_error": "Against 553 binding constants that were measured, or follow from measured constants, ωB97M-V's values with no outer waters were 9.3 powers of ten off on average (185% of their mean size), with a mean error of +9.3. The other methods' average misses were: PBE0-D3(BJ) 10.0, r²SCAN-D4 10.1, LC-ωPBE-D3(BJ) 10.4, CCSD(T) 9.1 (on 188). Between like-charged cases that differ only in the ion or the ligand, the 2741 changes were off by 121% of their measured mean size, and 93% of the 1754 of a power of ten or more had the right sign. Within one oxidation state, the 2708 changes were off by 120% of their measured mean size, and 93% of the 1736 of a power of ten or more had the right sign. The check of ωB97M-V, whose marks were 2 powers of ten, 50% and 85%, was missed. For the 270 with a ligand that we class, like this one, as binding by one donor, the mean error was +6.9, with a standard deviation of 5.1. For the 51 with this case's charges, the mean error was +10.5, with a standard deviation of 5.4. For the 5 with this ligand, the mean error was +8.7, with a standard deviation of 4.0. Too few have this ion to give an error for those.", "log₁₀ K of binding": {"ωB97M-V": 18.6, "PBE0-D3(BJ)": 19.8, "r²SCAN-D4": 19.8, "LC-ωPBE-D3(BJ)": 19.0}, "agreement": "The 4 methods agree in sign, and span 1.2, or 6% of ωB97M-V's value. They share the structures and the model of the water, whose errors aren't in that spread.", "in_another_continuum": {"ωB97M-V in C-PCM": 29.9}}], "free_energy's_parts_kJ_per_mol": {"ωB97M-V energy in a vacuum": -1447.7, "ωB97M-V SMD solvation": 1318.7, "B3LYP-D4 nuclear motion, with spin and symmetry": 22.8, "total with no outer waters": -106.1, "ωB97M-V change to the model with outer waters": 70.2, "total with 12 outer waters": -36.0}, "species": [{"species": "[Mo(H₂O)₆]³⁺", "spin": "quartet", "spins_tried": ["quartet"], "ωB97M-V_⟨S²⟩": 3.757, "coordination_number": 6, "shape": "octahedral", "bonds_to_the_centre": [{"donor": "H₂O", "B3LYP-D4_lengths_Å": [2.133, 2.134, 2.134, 2.136, 2.136, 2.136], "ωB97M-V_bond_orders": [0.38, 0.38, 0.38, 0.38, 0.38, 0.38]}], "ωB97M-V_charges_e": {"Mo": 1.62, "H₂O, on average": 0.23}, "ωB97M-V_spin_on_the_centre": 2.89, "most_positive_proton": {"on": "O", "ωB97M-V_charge_e": 0.454, "B3LYP-D4_bond_length_Å": 0.974}, "ωB97M-V_levels_eV": {"highest filled": -9.803, "lowest empty": 0.199}, "ωB97M-V_dipole_D": 5.13, "ωB97M-V_SMD_solvation_energy_kJ_per_mol": -1944.8, "B3LYP-D4_zero_point_energy_kJ_per_mol": 392.1, "symmetry_number": 24, "searched": {"relaxations by the learned potential": 264, "constitutions ranked by DFT": 4, "forms that DFT began to relax": 4}, "its_clusters_with_outer_waters": [{"hydrogen_bonds_given_to_the_outer_waters": 12, "hydrogen_bonds_taken_from_them": 3, "ωB97M-V_charge_on_them_e": 0.94, "B3LYP-D4_bonds_to_the_centre_Å": {"H₂O": [2.128, 2.128, 2.134, 2.15, 2.156, 2.162]}, "ωB97M-V_chemical_potential_less_that_with_no_outer_waters_kJ_per_mol": -83.3}, {"hydrogen_bonds_given_to_the_outer_waters": 12, "hydrogen_bonds_taken_from_them": 3, "ωB97M-V_charge_on_them_e": 0.89, "B3LYP-D4_bonds_to_the_centre_Å": {"H₂O": [2.122, 2.141, 2.144, 2.147, 2.154, 2.155]}, "ωB97M-V_chemical_potential_less_that_with_no_outer_waters_kJ_per_mol": -73.2}, {"hydrogen_bonds_given_to_the_outer_waters": 12, "hydrogen_bonds_taken_from_them": 3, "ωB97M-V_charge_on_them_e": 0.94, "B3LYP-D4_bonds_to_the_centre_Å": {"H₂O": [2.114, 2.132, 2.141, 2.143, 2.169, 2.171]}, "ωB97M-V_chemical_potential_less_that_with_no_outer_waters_kJ_per_mol": -76.7}]}, {"species": "H₃SiO₄⁻", "spin": "singlet", "the_ligands'_movable_protons_are_on": {"O": 3}, "most_positive_proton": {"on": "O", "ωB97M-V_charge_e": 0.409, "B3LYP-D4_bond_length_Å": 0.968}, "ωB97M-V_most_negative_donor's_charge_e": -1.24, "ωB97M-V_levels_eV": {"highest filled": -9.673, "lowest empty": 0.75}, "ωB97M-V_dipole_D": 2.56, "ωB97M-V_SMD_solvation_energy_kJ_per_mol": -328.1, "B3LYP-D4_zero_point_energy_kJ_per_mol": 118.1, "symmetry_number": 3, "searched": {"relaxations by the learned potential": 176, "constitutions ranked by DFT": 1, "forms that DFT began to relax": 5}, "its_clusters_with_outer_waters": [{"hydrogen_bonds_given_to_the_outer_waters": 3, "hydrogen_bonds_taken_from_them": 6, "ωB97M-V_charge_on_them_e": -0.26, "ωB97M-V_chemical_potential_less_that_with_no_outer_waters_kJ_per_mol": -28.3}, {"hydrogen_bonds_given_to_the_outer_waters": 3, "hydrogen_bonds_taken_from_them": 6, "ωB97M-V_charge_on_them_e": -0.26, "ωB97M-V_chemical_potential_less_that_with_no_outer_waters_kJ_per_mol": -24.0}, {"hydrogen_bonds_given_to_the_outer_waters": 3, "hydrogen_bonds_taken_from_them": 6, "ωB97M-V_charge_on_them_e": -0.25, "ωB97M-V_chemical_potential_less_that_with_no_outer_waters_kJ_per_mol": -29.5}]}, {"species": "[Mo(H₃SiO₄)(H₂O)₅]²⁺", "spin": "quartet", "spins_tried": ["quartet"], "ωB97M-V_⟨S²⟩": 3.757, "coordination_number": 6, "shape": "octahedral", "opposite_each_other": ["H₂O and H₂O", "H₂O and H₂O", "H₂O and O of H₃SiO₄"], "bonds_to_the_centre": [{"donor": "O of H₃SiO₄", "B3LYP-D4_lengths_Å": [2.023], "ωB97M-V_bond_orders": [0.6]}, {"donor": "H₂O", "B3LYP-D4_lengths_Å": [2.152, 2.152, 2.156, 2.16, 2.189], "ωB97M-V_bond_orders": [0.37, 0.37, 0.35, 0.35, 0.31]}], "ωB97M-V_charges_e": {"Mo": 1.54, "H₃SiO₄": -0.48, "H₂O, on average": 0.19}, "ωB97M-V_spin_on_the_centre": 2.84, "the_ligands'_movable_protons_are_on": {"O": 3}, "most_positive_proton": {"on": "O", "ωB97M-V_charge_e": 0.449, "B3LYP-D4_bond_length_Å": 0.973}, "ωB97M-V_levels_eV": {"highest filled": -8.899, "lowest empty": 0.298}, "ωB97M-V_dipole_D": 15.09, "ωB97M-V_SMD_solvation_energy_kJ_per_mol": -923.4, "B3LYP-D4_zero_point_energy_kJ_per_mol": 453.8, "symmetry_number": 4, "searched": {"relaxations by the learned potential": 220, "constitutions ranked by DFT": 8, "forms that DFT began to relax": 7}, "B3LYP-D4_harmonic_wavenumbers_cm⁻¹": "41i 44 54 82 94 103 113 120 121 131 139 161 168 189 193 218 243 246 290 319 330 346 363 368 382 383 389 403 416 420 431 444 453 512 630 646 649 663 674 764 780 811 851 865 881 897 939 1013 1578 1585 1587 1602 1610 3327 3337 3717 3719 3725 3763 3766 3790 3792 3797 3798 3804 3808", "B3LYP-D4_atoms_Å": "Mo 0.000 0.000 0.000; O 0.584 0.920 1.704; Si 1.096 0.298 3.086; O -0.151 -0.649 3.632; O 2.413 -0.629 2.711; O 1.582 1.363 4.223; O -1.193 -1.316 1.215; O 1.174 1.357 -1.203; O -1.662 1.357 -0.205; O 1.730 -1.269 0.165; O -0.664 -0.991 -1.835; H -0.055 -1.185 4.434; H 2.873 -1.153 3.384; H 0.927 1.912 4.679; H -0.979 -1.257 2.182; H -1.191 -2.260 0.981; H 2.078 1.078 -1.428; H 0.776 1.693 -2.026; H -2.475 1.015 -0.617; H -1.939 1.833 0.598; H 1.619 -2.209 -0.056; H 2.163 -1.226 1.057; H -1.180 -1.812 -1.753; H -0.005 -1.153 -2.533", "its_clusters_with_outer_waters": [{"hydrogen_bonds_given_to_the_outer_waters": 10, "hydrogen_bonds_taken_from_them": 3, "ωB97M-V_charge_on_them_e": 0.77, "B3LYP-D4_bonds_to_the_centre_Å": {"O of H₃SiO₄": [2.05], "H₂O": [2.136, 2.162, 2.167, 2.168, 2.18]}, "ωB97M-V_chemical_potential_less_that_with_no_outer_waters_kJ_per_mol": -43.8}], "the_first_cluster's_B3LYP-D4_atoms_Å": "Mo 0.000 0.000 0.000; O 0.264 1.237 1.614; Si 0.939 0.913 3.027; O 0.063 -0.307 3.719; O 2.486 0.408 2.749; O 1.057 2.200 4.042; O -0.786 -1.434 1.421; O 0.835 1.478 -1.297; O -1.998 0.727 -0.390; O 2.005 -0.748 0.348; O -0.320 -1.322 -1.703; H 0.455 -0.795 4.494; H 3.007 0.001 3.486; H 0.241 2.577 4.405; H -0.536 -1.216 2.357; H -0.598 -2.400 1.256; H 1.754 1.267 -1.612; H 0.324 1.890 -2.054; H -2.181 0.737 -1.363; H -2.673 0.088 -0.020; H 2.106 -1.745 0.298; H 2.376 -0.444 1.217; H -1.004 -2.038 -1.540; H 0.487 -1.768 -2.095; O 1.810 -2.605 -2.626; H 2.086 -2.962 -1.750; H 2.528 -2.013 -2.898; O -2.082 0.337 -3.093; H -1.439 -0.374 -2.876; H -2.812 -0.083 -3.572; O 2.131 -3.359 -0.004; H 1.246 -3.715 0.263; H 2.799 -3.921 0.416; O -0.425 -3.963 0.668; H -1.112 -3.862 -0.040; H -0.710 -4.696 1.233; O 3.348 0.639 -1.701; H 3.527 0.115 -2.497; H 3.108 -0.014 -1.010; O -3.453 -1.282 0.556; H -4.310 -1.262 1.047; H -2.747 -1.458 1.208; O -0.576 2.583 -3.251; H -0.079 2.686 -4.077; H -1.192 1.829 -3.405; O 1.286 -1.522 5.777; H 1.195 -2.488 5.792; H 2.225 -1.354 5.537; O -3.525 -4.302 -3.227; H -4.385 -3.901 -3.432; H -3.024 -4.238 -4.056; O -5.890 -1.216 1.799; H -6.146 -2.062 2.202; H -5.949 -0.574 2.524; O 3.799 -0.753 4.839; H 4.440 -1.443 4.604; H 4.288 -0.138 5.410; O -2.209 -3.094 -1.150; H -2.710 -3.509 -1.894; H -2.842 -2.542 -0.637"}], "run_times": ["a search by a learned potential (OrbMol-v2, with a cheap continuum), with single points by B3LYP-D4 in C-PCM water in PySCF, 3 runs (3 to 19 atoms): 18 to 160 s each on 8 vCPUs (AMD EPYC).", "relaxation of the likeliest forms by B3LYP-D4 in C-PCM water, in PySCF (19 atoms): 290 s on 8 vCPUs (AMD EPYC).", "a search by a learned potential (OrbMol-v2, with a cheap continuum), with single points and forces by B3LYP-D4 in C-PCM water in PySCF (19 atoms): 157 s on 8 vCPUs (AMD EPYC).", "relaxation of the likeliest forms by B3LYP-D4 in C-PCM water, in PySCF, 2 runs (3 to 8 atoms): 17 to 177 s each on 4 vCPUs (AMD EPYC).", "vibrations by B3LYP-D4 in C-PCM water, in PySCF, 2 runs (3 to 8 atoms): 5 to 91 s each on 4 vCPUs (AMD EPYC).", "def2-TZVPD single points in PySCF, in four functionals in SMD water, and in ωB97M-V also in C-PCM and a vacuum, 11 runs (3 to 24 atoms): 11 to 2,084 s each on 4 vCPUs (AMD EPYC, Intel Xeon).", "vibrations by B3LYP-D4 in C-PCM water, in PySCF, 2 runs (19 to 24 atoms): 240 to 979 s each on 16 vCPUs (AMD EPYC).", "a search of outer waters by a learned potential (OrbMol-v2, with a cheap continuum), 7 runs (44 to 60 atoms): 555 to 1,243 s each on 32 vCPUs (AMD EPYC, Intel Xeon).", "relaxation with outer waters by B3LYP-D4 in C-PCM water, in PySCF, 9 runs (44 to 55 atoms): 348 to 1,372 s each on 16 vCPUs (AMD EPYC, Intel Xeon).", "a search of outer waters by a learned potential (OrbMol-v2, with a cheap continuum), with a closed-shell stand-in for the centre, 4 runs (55 to 60 atoms): 1,474 to 1,913 s each on 32 vCPUs (AMD EPYC).", "vibrations with outer waters by B3LYP-D4 in C-PCM water, in PySCF, 17 runs (44 to 60 atoms): 1,371 to 4,613 s each on 32 vCPUs (AMD EPYC, Intel Xeon).", "def2-TZVPD single points in PySCF, in three functionals in SMD water, 6 runs (44 to 55 atoms): 546 to 1,323 s each on 16 vCPUs (AMD EPYC, Intel Xeon).", "a search by a learned potential (OrbMol-v2, with a cheap continuum), with single points and forces by B3LYP-D4 in C-PCM water in PySCF (24 atoms): 295 s on 16 vCPUs (AMD EPYC).", "relaxation of the likeliest forms by B3LYP-D4 in C-PCM water, in PySCF (24 atoms): 1,068 s on 16 vCPUs (AMD EPYC).", "relaxation with outer waters by B3LYP-D4 in C-PCM water, in PySCF, 2 runs (60 atoms): 1,007 to 1,530 s each on 32 vCPUs (AMD EPYC, Intel Xeon).", "def2-TZVPD single points in PySCF, in three functionals in SMD water (60 atoms): 1,026 s on 32 vCPUs (AMD EPYC)."]}